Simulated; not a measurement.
{"formula": "V2Co9Ni", "space_group": "P4/mmm", "property": "magnetocrystalline anisotropy and orbital moments", "method": {"name": "r²SCAN with spin–orbit coupling, in the projected form, by second variation, summed by tetrahedra, without the spins' canting", "program": "dft", "known_error": "On 20 ferromagnetic metals in our tests, given their measured structures and orders, it had the measured easy direction for 16 and the anisotropy constant within a factor of two for 10, but another order can reverse its sign. r²SCAN has no unique form for spins that can tilt. On 60 random magnets with small cells, in the DFT code but with smearing, older PAW data and coarser k-meshes, the spin–orbit part in its multicollinear form, which we trust less, differed from the projected form's by a median of 21%, and had the other sign for 6."}, "notes": ["The anisotropy is for 0 K, and includes the dipolar energy. We haven't tested the orbital moments against measurements.", "The remaining notes are on the crystal's structure and ground state.", "r²SCAN puts the magnetic metals Cr, Fe and Co too low in energy beside many of their compounds, so one that has been made can seem unstable, most of all where that element is among its competing phases.", "r²SCAN can give a metal moments that are too large, or that the real one lacks, and can choose the wrong order."], "caution": "Some of these results are doubtful; see the notes after them.", "structure": {"cell": {"a": 3.505, "c": 10.6}, "sites": [["V", "2g", 0, 0, 0.3355], ["Co", "1c", 0.5, 0.5, 0], ["Co", "2e", 0, 0.5, 0.5], ["Co", "2h", 0.5, 0.5, 0.3329], ["Co", "4i", 0, 0.5, 0.162], ["Ni", "1a", 0, 0, 0]], "relaxed_in": "r²SCAN", "starting_structure": "a calculated one from the Alexandria database"}, "values": {"anisotropy_constant_MJ_per_m3": -0.18, "anisotropy_energy_meV_per_magnetic_atom": -0.012, "easy_plane_at_right_angles_to": "c", "direction_is_clear_of_the_k_point_error": true, "field_that_turns_it_out_of_the_plane_T": 0.47, "spin_magnetisation_T": 0.94, "orbital_moments_μB": {"spins along c": {"V": -0.017, "Co1": 0.077, "Co2": 0.049, "Co3": 0.05, "Co4": 0.075, "Ni": 0.048}, "spins along a": {"V": -0.018, "Co1": 0.073, "Co2": 0.045, "Co3": 0.051, "Co4": 0.07, "Ni": 0.051}}}, "ground_state": {"method": "r²SCAN", "program": "dft", "energy_above_hull_meV_per_atom": 64, "magnetic_order": "ferrimagnetic"}, "notes_on_the_results": {"notes": ["In the calculated order, spins are parallel out to 2.45 Å, and opposed in all of the Co2–V pairs at 2.47 Å and in none of the Co1–Ni pairs at 2.48 Å. An element's sites are numbered as they come in the structure. The real crystal's pattern can be another.", "Spin–orbit coupling is added to the collinear state by second variation. In r²SCAN the spin moments within atomic spheres are V −1.18, Co1 1.85, Co2 1.08, Co3 1.17, Co4 1.75, Ni 0.87 μB. The magnetic atoms are taken to be those of V, Co1, Co2, Co3, Co4 and Ni.", "The spins lie in the plane at right angles to c. Along c they cost 0.0119 meV per magnetic atom more, so K = −0.176 MJ/m³, to within about 0.020 from the k-points and how they are summed.", "In meV per magnetic atom, the energy along a less that along c is made of −0.0027 from spin–orbit coupling in second variation with smearing, −0.0005 from removing the smearing and −0.0087 from the dipolar fields between the atoms (without a sample's shape). Half the change in each element's spin–orbit energy is V −0.0008, Co +0.0092, Ni −0.0112. That splits what two elements cause together equally between them, and would add up to the first part if second order were exact.", "Orbital moments are means over a site's atoms, projected on orthogonalised (Löwdin) atomic orbitals, in second variation, and positive where parallel to the atom's spin.", "As a magnet it has no easy axis, and so no magnetic hardness.", "The elements' parts nearly cancel, so second variation may be far off a self-consistent result.", "The dipolar part is summed over the spin density of the run without spin–orbit coupling. It leaves out each atom's field on itself, taking an atom to be all the points that lie nearest to it.", "In its projected form, r²SCAN sees the spin density only along the direction that is being tested, so a tilt of the spins away from that direction has no exchange field. Symmetry lets the spins cant when they lie along some of these directions. The projected form leaves out the energy of that canting, which can exceed the whole anisotropy, and reverse its sign.", "The finest k-mesh has 2,304 points. The directions' energies are summed on it by tetrahedra, which have no smearing but converge more slowly with the k-mesh. The density, the spin and orbital moments and the elements' shares have a Gaussian smearing of 0.1 eV. The PAW data and the cutoff, of 561 eV, are the defaults of the DFT code."]}, "run_times": {"this_property": ["r²SCAN single point (12 atoms, 288 k-points, spin-polarised): 43 s on 4 vCPUs (Intel Xeon).", "NumPy and SciPy, dipolar sum over the spin density: 9 s on 4 vCPUs (Intel Xeon).", "r²SCAN single point with force-theorem magnetic anisotropy, continued from the converged state (12 atoms, 288 k-points, 2,304-point k-mesh for the non-self-consistent bands, spin-polarised): 5.7 min on 4 vCPUs (Intel Xeon).", "Together these used 26 vCPU-minutes."]}}